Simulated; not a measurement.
{"formula": "ZnSiAsP", "space_group": "I2_12_12_1", "property": "point defect", "of": {"defect": "P on As's site"}, "method": {"name": "HSE06 supercell at one k-point, with the atoms held where r²SCAN left them after a search in PBEsol, and corrected for its size", "program": "VASP 6.6.1, with our DFT code for the band gap and the permittivities, and pydefect 0.10.1 for the correction"}, "notes": ["VASP then ran HSE06 on one of the defect's structures and on the perfect cell, with the atoms held. Those are the states that were stable in r²SCAN or might become so, and the hybrid hasn't tested any other charge. The valence-band top is the perfect cell's highest level, moved by r²SCAN's step from its k-point to the true top, and the gap of 1.8 eV is HSE06's by our DFT code.", "An electron that might trap itself beside it wasn't sought. Only the nearest neighbours are listed, so longer bonds may be left out.", "The remaining notes are on the crystal's structure and ground state.", "The gap in r²SCAN is typically 20 to 30% too narrow, by our tests."], "values": {"host_band_gap_eV": 1.81, "stable_charges": [0], "transition_levels": []}, "structure": {"cell": {"a": 5.471, "b": 5.509, "c": 10.694}, "sites": [["Zn", "4c", 0, 0.25, 0.1175], ["Si", "4c", 0, 0.25, 0.6213], ["As", "4a", 0.26, 0, 0.25], ["P", "4b", 0.25, 0.5197, 0]], "relaxed_in": "r²SCAN", "starting_structure": "a calculated one from the Materials Project"}, "ground_state": {"method": "r²SCAN", "program": "our DFT code", "energy_above_hull_meV_per_atom": 8, "magnetic_order": "none"}, "notes_on_the_results": {"notes": ["Charges from +2 to −2 were calculated, in a supercell of 48 atoms whose images lie 10.2 Å apart. There, at one mean-value k-point, away from Γ, VASP relaxed 15 defect structures with PBEsol, and then, with r²SCAN, the best at each charge that the defect held. A relaxation stops, often at its first step in the second functional, once it is predicted to gain under 4 meV more in the first or 8 meV in the second, and that gain is counted. One that runs out of steps may have up to 50 meV left. The size correction (after Kumagai and Oba) uses a static permittivity of 11.9.", "The defect is neutral at every Fermi level, with no level found in the gap. No positive state was found to be stable in the gap. No negative state was found to be stable in the gap.", "Counting from the valence-band top, the study from r²SCAN's energies, in the same gap, has no level in the gap.", "At a charge of 0, it has 2 Si at 2.27 Å and 2 Zn at 2.37 Å, where As had 2 Si at 2.35 Å and 2 Zn at 2.44 Å."], "on_the_method": {"known_error": "This sort of defect wasn't checked systematically, but donors' levels deeper than 0.1 eV were 0.3 eV from measured ones on average, and anion vacancies' 0.5 eV."}}, "run_times": {"this_property": ["Our DFT code, r²SCAN single point (8 atoms, 72 k-points): 11 s on 4 vCPUs (Intel Xeon Platinum 8259CL).", "Our DFT code, HSE06 single point with band energies (8 atoms, 5×5×5 k-mesh, bands at 3 k-points): 69 s on 16 vCPUs (AMD EPYC).", "Our DFT code, r²SCAN single point with band energies (8 atoms, 128 k-points, bands at 4 k-points): 10 s on 4 vCPUs (AMD EPYC).", "Our DFT code, r²SCAN DFPT Γ-point phonons, permittivity and Born charges with their ground state (8 atoms, 128 k-points, 432-point k-mesh for the density and further k-points of its own for the field's response): 43 s on 16 vCPUs (AMD EPYC).", "pydefect, finite-size charge corrections, 12 runs: 2 to 3 s each on 4 vCPUs, summing to 26 s.", "Its runs, timed or not, include those on the perfect crystal, and the semilocal search for the defect's structures."]}}